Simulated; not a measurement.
{"formula": "Ba3SrCa2W2O12", "space_group": "P1", "property": "orbital make-up of the electronic states", "method": {"name": "r²SCAN, with Löwdin's projections of the states", "program": "our DFT code", "known_error": "In our tests on 61 crystals, our DFT code and VASP agreed within 0.05 eV on a centre and 1 point on a share nine times in ten, but another choice of orbitals often changes a share by 10 to 60% of itself, and typically moves a centre by 0.1 eV, or by 0.3 for an early metal's d and 0.7 for a metal's p."}, "notes": ["Our DFT code projects the states on free atoms' orbitals, made orthogonal by Löwdin's method, and our own script averages over energy, so counts and shares are approximate.", "A shell's centre is the mean energy of the middle 80% of its filled states, over all its element's atoms, and its marks are the means around their 10% and 90% points. Its count includes its share of the bonds, so a formally empty shell has one too.", "What a shell has below the lowest energy that is counted, as in the 2s bands of N, O and F, is left out, so its count can be short.", "Energies are from the valence-band top, and states are counted down to −12 eV, or −17 for Ba 5p. A shell may have gaps between its marks, so its centre is a mean and needn't be a level. Weight in a distant band can pull a mark far out, and the centre too.", "The shares of the highest filled and the lowest empty state are means over any states that are degenerate with them. Those within 0.3 eV can differ, since a flatter band nearby can outweigh that state.", "The rest of the states lies in shells that aren't named, such as most elements' outer s, or in no orbital, as between the atoms. Most metals' empty p shells aren't projected on, so their neighbours' counts and shares take in part of that weight.", "The empty d shells of Ba, Sr and Ca are projected on for the shares, and not for the counts.", "The d shells of Ba, Sr and Ca are wide enough to take in part of the neighbours' states, so their weight in the filled states can be too high.", "These states are calculated without spin–orbit coupling, which would split Ba 5p and W 5d.", "The remaining notes are on the crystal's structure and ground state.", "In a wide-gap oxide of Ti, V, Nb, Ta, Mo or W, the gap in r²SCAN is typically 0 to 15% below the measured edge of absorption, by our tests."], "structure": {"cell": {"a": 5.899, "b": 5.933, "c": 10.186, "alpha": 73.31, "beta": 73.38, "gamma": 60.28}, "sites": [["Ba", "1a", 0, 0, 0], ["Ba", "1a", 0.2483, 0.2528, 0.2497], ["Ba", "1a", 0.5037, 0.498, 0.4997], ["Sr", "1a", 0.7371, 0.7574, 0.7556], ["Ca", "1a", 0.3742, 0.3765, 0.8724], ["Ca", "1a", 0.8753, 0.8751, 0.3777], ["W", "1a", 0.1252, 0.1252, 0.6278], ["W", "1a", 0.6261, 0.6258, 0.123], ["O", "1a", -0.0036, 0.455, 0.501], ["O", "1a", 0.0731, 0.9653, 0.5067], ["O", "1a", 0.1542, 0.3104, 0.745], ["O", "1a", 0.2762, 0.7945, 0.7516], ["O", "1a", 0.2724, 0.7233, 0.2272], ["O", "1a", 0.4852, 0.0343, 0.5312], ["O", "1a", 0.5022, 0.956, -0.0042], ["O", "1a", 0.5616, 0.4726, 1.0036], ["O", "1a", 0.6925, 0.7811, 0.2413], ["O", "1a", 0.7498, 0.2914, 0.2473], ["O", "1a", 0.7749, 0.1886, 0.7291], ["O", "1a", 0.9816, 0.5292, 0.0221]], "relaxed_in": "r²SCAN", "starting_structure": "a calculated one from the Materials Project"}, "values": {"filled_shells": {"Ba 5p": {"electrons_per_atom": 5.9, "centre_eV": -10.5, "lower_mark_eV": -10.7, "upper_mark_eV": -9.6}, "W 5d": {"electrons_per_atom": 3.1, "centre_eV": -3.78, "lower_mark_eV": -4.2, "upper_mark_eV": -3.4}, "O 2p": {"electrons_per_atom": 5.1, "centre_eV": -1.74, "lower_mark_eV": -3.9, "upper_mark_eV": -0.3}}, "shares_within_0.3_eV_of_the_valence_band_top_percent": {"O 2p": 95, "Ba 5d": 2, "Sr 4d": 1, "the rest": 2}, "shares_within_0.3_eV_of_the_conduction_band_bottom_percent": {"W 5d": 61, "O 2p": 16, "Ca 3d": 10, "Ba 5d": 8, "Sr 4d": 2, "the rest": 4}, "shares_of_the_highest_filled_state_percent": {"O 2p": 96, "Ba 5d": 2, "the rest": 2}, "shares_of_the_lowest_empty_state_percent": {"W 5d": 63, "Ca 3d": 11, "O 2p": 11, "Ba 5d": 9, "Sr 4d": 2, "the rest": 3}}, "ground_state": {"method": "r²SCAN", "program": "our DFT code", "energy_above_hull_meV_per_atom": 8, "magnetic_order": "none"}, "notes_on_the_results": {"notes": ["The highest energy at which Ba 5p holds most of the states is −10.21 eV, and the next band begins 5.70 eV above that."]}, "run_times": {"this_property": ["Our DFT code, r²SCAN single point with density of states, 2 runs (20 atoms, 75 k-points, 726-point k-mesh for the density of states): 2.4 to 2.6 min each on 16 vCPUs (AMD EPYC).", "Of these, the runs added for the analysis of the shells (methods run: r²SCAN) used 39 vCPU-minutes.", "Of these, the runs added for the analysis of the band edges (methods run: r²SCAN) used 42 vCPU-minutes.", "A calculation may also rest on runs that weren't added for it."]}}